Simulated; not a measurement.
{"formula": "V2MoAu", "space_group": "P4/nmm", "property": "optical response and colour of a metal", "method": {"name": "r²SCAN", "program": "dft", "known_error": "In our tests on 21 metals, its reflectance near 633 nm missed the measured one by 4 percentage points in the median, but by 19 to 28 in copper, TiN and AuAl₂, and in an earlier test by 38 in VN."}, "notes": ["The spectrum is that of independent particles, without local fields or spin–orbit coupling. The free electrons' damping isn't calculated, but taken as 0.1 eV. The transitions between bands are smeared by 0.1 eV, and their lifetimes, which would smooth peaks and dips, are left out.", "A reflectance is a flat surface's at normal incidence, and the colour is that of its mirror reflection in daylight. They and ε are means over polarisations. The film is free-standing and has that mean ε, and the sunlight is AM1.5G. The sphere is far smaller than the wavelength, and a value for a range is a mean over photon energy.", "r²SCAN puts the filled d bands of Au too high, so any transitions from them begin too low, in a true metal by some tenths of an eV. These are the figures of the magnetic order that is given, and can change much with that order. The plasma energy and colour can be far off if the moments are false.", "The lowest plasmon is taken as the first energy at which ε₁ rises through zero with an ε₂ under 2, or under 5 if that zero is sharp. The strongest peak of energy loss can lie far higher. Over 8 eV ε₁ often grazes zero, so the plasmon can be many eV wide, and another zero could have counted. Its energy hasn't been tested against measurement.", "The remaining notes are on the crystal's structure and ground state.", "r²SCAN can give a metal moments that are too large, or that the real one lacks, and can choose the wrong order."], "structure": {"origin_choice": 2, "cell": {"a": 3.096, "c": 12.459}, "sites": [["V", "2c", 0.25, 0.25, 0.0625], ["V", "2c", 0.25, 0.25, 0.2954], ["Mo", "2c", 0.25, 0.25, 0.8191], ["Au", "2c", 0.25, 0.25, 0.5765]], "relaxed_in": "r²SCAN", "starting_structure": "a calculated one from the Alexandria database"}, "values": {"unscreened_plasma_energy_of_free_electrons_eV": 3.29, "polarisation_of_plasmon_and_onset": "none, as they are those of the mean ε", "lowest_plasmon_eV": 11.17, "interband_onset_eV": null, "reflectance_percent": {"450 nm": 59, "550 nm": 62, "633 nm": 67, "650 nm": 67}, "permittivity_at_633_nm": {"ε1": -9.1, "ε2": 37}, "interband_ε2": {"0.5 eV": 80, "0.75 eV": 67, "1 eV": 60, "1.25 eV": 55, "1.5 eV": 47, "2 eV": 35, "3 eV": 20, "5 eV": 11}, "plasmonic_quality_−ε1/ε2_at_633_nm": 0.24, "colour_CIELAB": {"L*": 84, "a*": 2, "b*": 4, "C*": 4}, "sunlight_absorbed_by_an_opaque_piece_percent": 35, "daylight_through_a_10_nm_film_percent": 14, "width_of_hyperbolic_range_eV": 0.0, "absorption_of_a_small_sphere_in_water_um2_per_um3": {"400 to 700 nm": 10, "700 to 1350 nm": 2.7}, "mean_interband_ε2_from_800_to_2500_nm": 60}, "ground_state": {"method": "r²SCAN", "program": "dft", "energy_above_hull_meV_per_atom": 44, "magnetic_order": "antiferromagnetic"}, "notes_on_the_results": {"notes": ["The free electrons' plasma energy is 3.29 eV (3.3 across c and 3.2 along c). The mean ε₁ first rises through zero at 0.38 eV, but with an ε₂ of 104 that is too damped to count as a plasmon. The lowest zero that is sharp, or has little loss, is the plasmon at 11.17 eV.", "The mean ε₂ of the transitions between bands is already over 1 at 0.3 eV, the lowest energy that is looked at, so no onset is given. A clear window, in which it stays under 1 just above the plasmon, is looked for only where the plasmon lies under 5 eV.", "At 633 nm, depending on the polarisation, it reflects 65% across c and 72% along c, a contrast of 7 points.", "The absorption of a small sphere of it in water has no strong, clear peak between 0.5 and 5 eV, but rises to 45 μm² per μm³ by 5 eV. The sphere's plasmon needs ε₁ near −3.5 and a small ε₂.", "From 0.34 eV to 0.51 eV, ε₁ is negative for one polarisation and positive for another. But to count as hyperbolic it has to be larger in size than ε₂ in both, and no such range is 0.05 eV wide. Within that stretch it comes nearest at 0.41 eV, where ε is 18 + 98i across c and −17 + 98i along c."]}, "run_times": {"this_property": ["r²SCAN single point with independent-particle optics (8 atoms, 726 k-points, 363-point k-mesh for the optics, 127 bands, k·p interpolation between the k-points, spin-polarised): 2.9 min on 4 vCPUs (AMD EPYC)."]}}